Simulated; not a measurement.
{"formula": "CdInAsS", "space_group": "R3m", "property": "point defect", "of": {"defect": "F on S's site"}, "method": {"name": "r²SCAN+rVV10 supercell at one k-point, searched from several starting structures in PBEsol, corrected for its size, and set against HSE06's band edges", "program": "VASP 6.6.1, with our DFT code for the band edges and the permittivity, and pydefect 0.10.1 for the correction"}, "notes": ["Charges from +1 to −1 were calculated, in a supercell of 48 atoms whose images lie 11.2 Å apart. There, at one mean-value k-point, away from Γ, VASP relaxed 13 defect structures with PBEsol, and then, with r²SCAN+rVV10, the best at each charge that the defect held. A relaxation stops, often at its first step in the second functional, once it is predicted to gain under 4 meV more in the first or 8 meV in the second, and that gain is counted. One that runs out of steps may have up to 50 meV left. The size correction (after Kumagai and Oba) uses a static permittivity of 11.4 to 12.4 by axis.", "F₂ is taken as no richer than at 1000 K and 1 bar, and all else is at 0 K."], "caution": "Some of these results are doubtful; see the notes after them.", "structure": {"cell": {"a": 4.232, "c": 20.628}, "sites": [["Cd", "3a", 0, 0, 0], ["In", "3a", 0, 0, 0.4981], ["As", "3a", 0, 0, 0.8733], ["S", "3a", 0, 0, 0.3753]], "relaxed_in": "r²SCAN+rVV10", "starting_structure": "a calculated one, made by putting other elements into a structure from the Materials Project or the Crystallography Open Database and relaxing it with the learned potential PET-OMat"}, "values": {"host_band_gap_eV": 0.91, "stable_charges": [1, -1], "further_charges_may_be_stable": true, "transition_levels": [{"charges": "+1/-1", "above_valence_band_eV": 0.88, "below_conduction_band_eV": 0.04}], "formation_energy_with_fermi_level_at_valence_band_top_eV": {"+1": 0.33, "-1": 2.08}, "formation_energy_with_fermi_level_in_mid_gap_eV": 0.79, "growth_for_these_energies": {"favours_the_defect": "most", "chemical_potentials_from_elements_at_0_K_eV": {"F": -3.79, "S": -1.57}, "in_equilibrium_with": ["the phases into which the crystal would decompose, in its place", "elemental Cd", "solid CdS from the Materials Project", "solid CdF₂ from the Materials Project"]}}, "ground_state": {"method": "r²SCAN+rVV10", "program": "our DFT code", "energy_above_hull_meV_per_atom": 20, "magnetic_order": "none"}, "notes_on_the_results": {"notes": ["Aligned by the mean electrostatic potential, HSE06's valence-band top lies 0.19 eV below r²SCAN+rVV10's, and its conduction-band bottom 0.20 eV above r²SCAN+rVV10's, whose gap is 0.53 eV with the supercell's settings. Unless it is said below, a deep level stays put while those edges move, so its depth changes by that edge's shift.", "The level (+1/−1) takes more than one electron at once, but there the charge 0 lies 0.03 eV higher by a hydrogen-like estimate, so near that a negative U isn't shown.", "At a charge of +1, it has 1 In at 2.23 Å and 2 Cd at 2.50 Å, where S had 1 In at 2.53 Å and 3 Cd at 2.59 Å (of which 1 Cd is now 3.76 Å away), and lies 0.6 Å off the site. At a charge of −1, it has 2 Cd at 2.30 Å and 1 In at 2.39 Å, where S had 1 In at 2.53 Å and 3 Cd at 2.59 Å (of which 1 Cd is now 3.37 Å away), and lies 1.2 Å off the site, and one In atom has moved 0.9 Å towards the defect's site.", "These energies put the crystal 20 meV per atom above its competing phases of other formulas, which is within the functional's error, so it is taken as level with them, which narrows the chemical potentials' range or fixes them.", "The level (+1/−1) lies so near the conduction-band bottom that the charge −1 may not be stable. Only the nearest neighbours are listed, so longer bonds may be left out.", "The remaining notes are on the crystal's structure and ground state.", "At its size, the gap in r²SCAN+rVV10 is typically 20 to 40% too narrow, by our tests, and can be under half the real one."], "on_the_method": {"known_error": "Twenty donors' levels were 0.15 eV from measured ones on average, but the seven deeper than 0.1 eV were 0.4 off and the worst 1.4; formation energies were 0.5 eV off for Schottky and Frenkel pairs, nearly all in halides, and a like calculation of neutral oxygen vacancies was 0.8 eV off."}}, "run_times": {"this_property": ["Our DFT code, r²SCAN single point, 2 runs (4 atoms): 3 s (108 k-points) and 4 s (392 k-points) on 4 vCPUs.", "Our DFT code, r²SCAN single point with band energies, 4 runs (4 atoms, 242 k-points): from 5 s (bands at 19 k-points) to 9 s (bands at 150 k-points) on 4 vCPUs (Intel Xeon), summing to 28 s.", "Our DFT code, HSE06 single point with band energies (4 atoms, 196 k-points, bands at 1 k-point): 35 s on 16 vCPUs (AMD EPYC).", "Our DFT code, r²SCAN single point with band energies (4 atoms, 196 k-points, bands at 4 k-points): 7 s on 4 vCPUs (AMD EPYC).", "Our DFT code, r²SCAN DFPT Γ-point phonons, permittivity and Born charges with their ground state (4 atoms, 392 k-points, further k-points of its own for the field's response): 40 s on 16 vCPUs (AMD EPYC).", "pydefect, finite-size charge corrections, 11 runs: 2 to 3 s each on 4 vCPUs (AMD EPYC), summing to 23 s.", "Its runs, timed or not, include those on the perfect crystal, and any on an element, but not those behind its hull of competing phases."]}}